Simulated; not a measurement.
{"formula": "Ag2PbSeS", "space_group": "I4cm", "property": "effective masses", "method": {"name": "r²SCAN+rVV10 without spin–orbit coupling or phonons, as the bare bands' conductivity masses, averaged over each edge's carriers at 300 K", "program": "The DFT code and BoltzTraP2 26.3.1", "known_error": "In our tests on two lead chalcogenides, of whose gaps spin–orbit coupling takes much, masses without it were about four times the measured ones or more."}, "notes": ["A carrier's mass is the harmonic mean over directions.", "The distance to the next band is the least at one k-point, among the states within 0.1 eV of the edge.", "Coordinates of k are in the reciprocal axes of the conventional cell.", "The remaining notes are on the crystal's structure and ground state.", "The ground state's two gaps alone don't show whether spin–orbit coupling has inverted the bands.", "r²SCAN+rVV10 puts Cu's and Ag's filled d levels too high, so such a compound's gap is typically 0.6 to 1.1 eV too narrow, and can close.", "With spin–orbit coupling a gap in r²SCAN+rVV10 is usually too narrow, unless the bands are inverted, so it needn't be nearer the real one than the gap without."], "caution": "Some of these results are doubtful; see the notes after them.", "values": {"electron_mass_mₑ": 0.2, "electron_masses_by_direction_mₑ": {"in the ab plane": 0.16, "along c": 0.4}, "electron_density_of_states_mass_mₑ": 0.35, "effective_density_of_conduction_states_at_300_K_per_cm3": 5.2e+18, "conduction_bottom_at": "zone-boundary point k = (0.5, 0.5, 0)", "distance_to_the_next_conduction_band_eV": 0.38, "hole_mass_mₑ": 0.36, "hole_masses_by_direction_mₑ": {"in the ab plane": 0.25, "along c": 2.7}, "hole_density_of_states_mass_mₑ": 0.89, "effective_density_of_valence_states_at_300_K_per_cm3": 2.1e+19, "valence_top_at": "zone-boundary point k = (0.5, 0.5, 0)", "distance_to_the_next_valence_band_eV": 0.0}, "structure": {"cell": {"a": 6.151, "c": 12.676}, "sites": [["Ag", "8c", 0.1657, 0.6657, 0], ["Pb", "4a", 0, 0, 0.2048], ["Se", "4b", 0.5, 0, 0.1814], ["S", "4a", 0, 0, 0.4173]], "relaxed_in": "r²SCAN+rVV10", "starting_structure": "a calculated one from the Alexandria database"}, "ground_state": {"method": "r²SCAN+rVV10", "program": "dft", "energy_above_hull_meV_per_atom": 54, "magnetic_order": "none"}, "notes_on_the_results": {"notes": ["Spin–orbit coupling, which is left out, takes much of HSE06's gap, so the real masses may be far from these, and even several times lighter.", "Spin–orbit coupling may invert these bands, which would make these masses false."]}, "run_times": {"this_property": ["r²SCAN+rVV10 single point with band energies (10 atoms, 5×5×5 k-mesh, bands at 30 k-points): 25 s on 4 vCPUs (Intel Xeon).", "r²SCAN+rVV10 single point with band energies, 5 runs (10 atoms, 5×5×5 k-mesh): from 19 s (bands at 203 k-points) to 39 s (bands at 320 k-points) on 16 vCPUs (Intel Xeon), summing to 2.1 min.", "BoltzTraP2, band interpolation and Boltzmann transport (10 atoms, 4 bands, 617 irreducible k-points): 22 s on 4 vCPUs (Intel Xeon).", "Together these used 37 vCPU-minutes."]}}